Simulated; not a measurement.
{"formula": "CaSnS2F", "space_group": "P4/nmm", "property": "Bader charges", "method": {"name": "r²SCAN+rVV10, with Bader's analysis of the density", "program": "our DFT code", "known_error": "In our tests on over 100 crystals, our DFT code's and VASP's mean charges of an element differed by 0.01 e in the median, and by about 0.3 e at most, in perchlorates, where our DFT code's match a calculation with all the electrons."}, "notes": ["Sites are numbered by element in the order of the structure's list, and are given only where an element's atoms differ by 0.05 e or more.", "A Bader charge is not an oxidation state: in a salt it's usually smaller, and in an alloy it also counts how the atoms share the space.", "Our own script averages the atoms' charges, and gives any maximum of the density on a bond between two like atoms of a non-metal or metalloid to those atoms.", "Electrons between the atoms, as in an electride, count as an atom's unless the density has a maximum there.", "The values leave out spin–orbit coupling."], "values": {"mean_charges_e": {"Ca": 1.62, "Sn": 1.32, "S": -1.05, "F": -0.84}, "charges_of_unlike_sites_e": {"S1": -0.92, "S2": -1.17}, "mean_basin_volumes_Å3": {"Ca": 12.0, "Sn": 18.9, "S": 28.0, "F": 12.2}}, "structure": {"origin_choice": 2, "cell": {"a": 3.761, "c": 14.019}, "sites": [["Ca", "2c", 0.25, 0.25, 0.0967], ["Sn", "2c", 0.25, 0.25, 0.6426], ["S", "2c", 0.25, 0.25, 0.396], ["S", "2c", 0.25, 0.25, 0.814], ["F", "2a", 0.75, 0.25, 0]], "relaxed_in": "r²SCAN+rVV10", "starting_structure": "a calculated one from the Alexandria database"}, "ground_state": {"method": "r²SCAN+rVV10", "program": "our DFT code", "energy_above_hull_meV_per_atom": 45, "magnetic_order": "none"}, "run_times": {"this_property": ["Our DFT code, r²SCAN+rVV10 single point with Bader charges (10 atoms, 486 k-points): 24 s on 4 vCPUs (AMD EPYC)."]}}